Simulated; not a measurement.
{"formula": "MgRhAl11", "space_group": "C2/m", "property": "electric field gradients and quadrupole couplings", "method": {"name": "r²SCAN", "program": "dft", "known_error": "In our tests on 74 crystals, 83 quadrupole couplings of various elements lay typically 10% from the measured ones, and within 25% four times in five, though small ones can be far off."}, "notes": ["The gradients are for atoms at rest. Vzz is the tensor's principal value of largest size. A coupling is the size of eQVzz/h, for the isotope's tabulated quadrupole moment Q (Stone, IAEA, INDC(NDS)-0833, 2021). A site's number counts its element's sites in the structure's order."], "caution": "Some of these results are doubtful; see the notes after them.", "values": {"sites": {"Mg": {"Vzz_1e21_V_per_m2": -0.63, "asymmetry": 0.44, "isotope": "25Mg", "quadrupole_coupling_size_MHz": 3.04, "highest_NQR_line_MHz": 0.879}, "Rh": {"Vzz_1e21_V_per_m2": -0.71, "asymmetry": 0.96}, "Al1": {"Vzz_1e21_V_per_m2": 1.81, "asymmetry": 0.98, "isotope": "27Al", "quadrupole_coupling_size_MHz": 6.41, "highest_NQR_line_MHz": 1.7}, "Al2": {"Vzz_1e21_V_per_m2": 1.08, "asymmetry": 0.21, "Vzz_axis": "at 72° to its shortest bond (to Al)", "isotope": "27Al", "quadrupole_coupling_size_MHz": 3.83, "highest_NQR_line_MHz": 1.14}, "Al3": {"Vzz_1e21_V_per_m2": -1.85, "asymmetry": 0.97, "isotope": "27Al", "quadrupole_coupling_size_MHz": 6.57, "highest_NQR_line_MHz": 1.75}, "Al4": {"Vzz_1e21_V_per_m2": 0.8, "asymmetry": 0.95, "Vzz_axis": "at 64° to its shortest bond (to Al)", "isotope": "27Al", "quadrupole_coupling_size_MHz": 2.83, "highest_NQR_line_MHz": 0.756}}}, "structure": {"cell": {"a": 5.181, "b": 12.838, "c": 6.872, "beta": 110.13}, "sites": [["Mg", "2a", 0, 0, 0], ["Rh", "2d", 0, 0.5, 0.5], ["Al", "2c", 0, 0, 0.5], ["Al", "4e", 0.25, 0.25, 0], ["Al", "8j", 0.103, 0.3939, 0.2173], ["Al", "8j", 0.1758, 0.1731, 0.3557]], "relaxed_in": "r²SCAN", "starting_structure": "a calculated one from the Alexandria database"}, "ground_state": {"method": "r²SCAN", "program": "dft", "energy_above_hull_meV_per_atom": 89, "magnetic_order": "none"}, "notes_on_the_results": {"notes": ["By Löwdin's projections, Al1's p orbital along the axis of Vzz holds 0.77 electrons, and the two across it 0.77 each on average; Al2's p orbital along the axis of Vzz holds 0.74 electrons, and the two across it 0.73 each on average; Al3's p orbital along the axis of Vzz holds 0.76 electrons, and the two across it 0.74 each on average. These counts move charge from anions to cations, so they compare only between sites with like neighbours, and to about 0.03 electron. In our tests an imbalance of under 0.2 electron followed the gradient poorly.", "At Mg and Rh, a coarser mesh of k-points may change the gradient by up to a quarter, or by 0.04 × 10²¹ V/m² where it is small.", "Where the asymmetry is near 1, Vzz's sign and axis say little."]}, "run_times": {"this_property": ["r²SCAN single point with electric field gradients, 2 runs (13 atoms): 4 s (450 k-points) and 13 s (900 k-points) on 16 vCPUs.", "r²SCAN single point (13 atoms, 450 k-points): 20 s on 16 vCPUs (Intel Xeon).", "Together these used 9.9 vCPU-minutes."]}}